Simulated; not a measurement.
{"formula": "Ni2GeF8", "space_group": "C2/m", "property": "refractive index and optical absorption", "method": {"name": "r²SCAN+U by independent particles, moved to HSE06's gap, without excitons, local fields, phonons or spin–orbit coupling", "program": "dft", "known_error": "We have no test on magnets, and in our tests on 54 other crystals with direct gaps over 1.2 eV, it missed the refractive index measured below the gap by 3% on average."}, "notes": ["In a magnet one shift for all transitions is crude, and those within an ion's own shell, which colour many such crystals, are missing.", "The onsets share the error of HSE06's gap. In our tests on 44 magnetic insulators of 3d metals, HSE06 missed the measured gap, mostly an edge of absorption, by 0.7 eV on average, and was usually too wide.", "The remaining notes are on the crystal's structure and ground state.", "In our tests on five chlorides and bromides, the gap in r²SCAN with a U was up to 1.5 eV too narrow. We have tested no fluoride, whose gap may be several eV too narrow.", "r²SCAN+U can choose the wrong magnetic order, or give one to a crystal that really has none."], "structure": {"cell": {"a": 8.889, "b": 6.568, "c": 4.193, "beta": 89.7}, "sites": [["Ni", "4i", 0.3803, 0, 0.2429], ["Ge", "2a", 0, 0, 0], ["F", "4i", 0.1585, 0, 0.2634], ["F", "4i", 0.3976, 0, 0.7434], ["F", "8j", 0.0971, 0.1942, 0.7741]], "relaxed_in": "r²SCAN+U (U = 2.4 eV on Ni)", "starting_structure": "a calculated one from the Alexandria database"}, "values": {"refractive_index_at_long_wavelengths": 1.53, "electronic_permittivity": 2.33, "refractive_index_at_589_nm": 1.54, "refractive_index_at_589_nm_by_polarisation": {"along b": 1.53, "at 41° from c": 1.54, "at 41° from a": 1.54}, "birefringence_at_long_wavelengths": 0.016, "birefringence_at_589_nm": 0.016, "abbe_number": 70, "onset_of_direct_absorption_at_1_per_μm_eV": 6.27, "onset_above_band_gap_eV": 0.23, "onset_of_direct_absorption_at_10_per_μm_eV": 6.57, "direct_absorption_at_589_nm_per_μm": 0, "efficiency_of_an_ideal_solar_cell_0.5_μm_thick_by_direct_absorption_percent": 0.0}, "ground_state": {"method": "r²SCAN+U", "program": "dft", "energy_above_hull_meV_per_atom": 74, "magnetic_order": "antiferromagnetic"}, "notes_on_the_results": {"notes": ["Every transition is moved up by 1.11 eV, which makes the least direct gap 6.11 eV, as in HSE06. The band gap in HSE06 is 6.04 eV, and without phonons nothing is absorbed between the two.", "The transition across r²SCAN+U's least direct gap is forbidden or nearly so: its Kane energy 2|p|²/m is under 0.01 eV. No transition at that point up to 3.0 eV higher has a mean Kane energy of 1 eV.", "The polarisations' onsets lie close together: their spread, from where one reaches 1 per μm to where all do, is 0.04 eV.", "Up to 13 eV, the mean ε₂, smoothed by 0.1 eV, has 5 peaks, of which the lowest in energy and the most prominent are 0.70 at 6.8 eV, 0.84 at 7.3 eV, 1.5 at 8.8 eV and 1.3 at 9.7 eV."]}, "run_times": {"this_property": ["HSE06 single point with band energies (22 atoms, 24 k-points, bands at 5 k-points, spin-polarised): 50 s on 16 vCPUs (AMD EPYC).", "r²SCAN+U single point with independent-particle optics (22 atoms, 192 k-points, 48-point k-mesh for the optics, 184 bands, k·p interpolation between the k-points, spin-polarised): 90 s on 16 vCPUs (AMD EPYC).", "r²SCAN+U single point with independent-particle optics (22 atoms, 192 k-points, 1 k-point for the optics, 58 empty bands, spin-polarised): 68 s on 16 vCPUs (AMD EPYC).", "Together these used 55 vCPU-minutes."]}}